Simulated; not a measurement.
{"formula": "Y2SbH3", "space_group": "C2/m", "property": "refractive index and optical absorption", "method": {"name": "r²SCAN by independent particles, moved to HSE06's gap, without excitons, local fields, phonons or spin–orbit coupling", "program": "dft", "known_error": "In our tests on 54 crystals with direct gaps over 1.2 eV, it missed the refractive index measured below the gap by 3% on average, while Abbe numbers were about a quarter too high, and absorption near the edge was often only half the measured."}, "notes": ["If p, d or f levels of Sb form a band edge, spin–orbit coupling mixes them, which can brighten a weak or forbidden transition, though not one that parity forbids, and can shrink the spread between polarisations.", "Coordinates of k are in the reciprocal axes of the conventional cell."], "caution": "The crystal's structure or ground state is in some doubt; see the notes after the results.", "structure": {"cell": {"a": 14.762, "b": 3.894, "c": 7.162, "beta": 114.79}, "sites": [["Y", "4i", 0.0301, 0, 0.2696], ["Y", "4i", 0.2989, 0, 0.3163], ["Sb", "4i", 0.3675, 0, 0.9554], ["H", "4i", 0.0939, 0, 0.6237], ["H", "4i", 0.1928, 0, 0.4732], ["H", "4i", 0.4351, 0, 0.5876]], "relaxed_in": "r²SCAN", "starting_structure": "a calculated one from the Alexandria database"}, "values": {"refractive_index_at_long_wavelengths": 3.61, "electronic_permittivity": 13.0, "refractive_index_at_589_nm": 3.59, "refractive_index_at_589_nm_by_polarisation": {"along b": 3.13, "nearly perpendicular to the bc plane": 3.74, "at 6° from c": 3.87}, "birefringence_at_long_wavelengths": 0.289, "birefringence_at_589_nm": 0.742, "abbe_number": null, "onset_of_direct_absorption_at_1_per_μm_eV": 0.89, "onset_above_band_gap_eV": 0.33, "onset_of_direct_absorption_at_10_per_μm_eV": 1.44, "direct_absorption_at_589_nm_per_μm": 31, "efficiency_of_an_ideal_solar_cell_0.5_μm_thick_by_direct_absorption_percent": 13.7}, "ground_state": {"method": "r²SCAN", "program": "dft", "energy_above_hull_meV_per_atom": 28, "magnetic_order": "none"}, "notes_on_the_results": {"notes": ["Every transition is moved up by 0.21 eV, which makes the least direct gap 0.84 eV, as in HSE06. The band gap in HSE06 is 0.56 eV, and without phonons nothing is absorbed between the two.", "The transition across r²SCAN's least direct gap, at a point near k = (0, 0.07, 0), is weak: its Kane energy 2|p|²/m is 0.78 eV, as a mean over polarisations. The first transition at that point whose mean Kane energy is 1 eV or more lies 0.71 eV higher.", "Some polarisation reaches 1 per μm at 0.84 eV, and at 1.07 eV all of them do, a spread of 0.22 eV. The first polarisation lies at 50° from c and the last along b, 90° apart.", "Up to 8 eV, the mean ε₂, smoothed by 0.1 eV, has peaks of 11 at 2.6 eV and 10 at 4.5 eV.", "Light of 589 nm lies above the direct gap, so the index there is the real part of a complex one, which we haven't tested and which can change fast with the wavelength. The mean index doesn't rise from 656 nm to 486, where it is 3.92 and 3.49, so it has no Abbe number.", "Sunlight (AM1.5G) offers 64.3 mA/cm² above the band gap of 0.56 eV, of which a film 500 nm thick on a mirror, with no reflection at its front, absorbs 51.3 by direct transitions. With only the radiative loss of a perfect absorber with that gap, a film's efficiency would be 13.7%.", "The onsets share the error of HSE06's gap. In our tests on 27 semiconductors to which it gave under 1 eV, HSE06 missed the measured gap by 0.2 eV on average.", "The remaining notes are on the crystal's structure and ground state.", "In r²SCAN, a gap as narrow as this crystal's is often half the real one, or less."]}, "run_times": {"this_property": ["HSE06 single point with band energies (12 atoms, 80 k-points, bands at 5 k-points): 23 s on 16 vCPUs (Intel Xeon).", "r²SCAN single point with independent-particle optics (12 atoms, 200 k-points, 100-point k-mesh for the optics, 100 bands, k·p interpolation between the k-points): 73 s on 4 vCPUs (Intel Xeon).", "r²SCAN single point with independent-particle optics (12 atoms, 200 k-points, 1 k-point for the optics, 37 empty bands): 14 s on 4 vCPUs (AMD EPYC).", "Together these used 12 vCPU-minutes."]}}